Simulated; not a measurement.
{"title": "SiH₃Cl(g) → SiH₂Cl* + H*, at the two atoms of one dimer (bare Ge and bare Ge) on Ge(001)-2×1", "sort": "dissociative adsorption", "process": "epitaxy on Ge from the vapour, or its doping, pretreatment or contamination", "equation": "SiH₃Cl(g) → SiH₂Cl* + H*", "surface": "Ge(001)-2×1: rows of dimers, eight to a cell. It is clean. The site is the two atoms of one dimer (Ge and Ge), which are bare. In the equation, * marks a group on the surface.", "molecules": ["chlorosilane"], "series": [{"series": "dissociative adsorption, as the reaction changes (crystal: Ge; face: (001)-2×1; cover of the other sites: none; at the two atoms of one dimer (bare Ge and bare Ge))", "what_changes": "the reaction", "here": "SiH₃Cl(g) → SiH₂Cl* + H*"}, {"series": "dissociative adsorption, as the crystal changes (reaction: SiH₃Cl(g) → SiH₂Cl* + H*; face: (001)-2×1; cover of the other sites: none; site: the two atoms of one dimer)", "what_changes": "the crystal", "here": "Ge, at the two atoms of one dimer (bare Ge and bare Ge)"}, {"series": "dissociative adsorption, as the face changes (reaction: SiH₃Cl(g) → SiH₂Cl* + H*; crystal: Ge; cover of the other sites: none)", "what_changes": "the face", "here": "(001)-2×1, at the two atoms of one dimer (bare Ge and bare Ge)"}, {"series": "dissociative adsorption, as the cover of the other sites changes (reaction: SiH₃Cl(g) → SiH₂Cl* + H*; crystal: Ge; face: (001)-2×1; at the two atoms of one dimer (bare Ge and bare Ge))", "what_changes": "the cover of the other sites", "here": "none"}, {"series": "dissociative adsorption, as the site changes (reaction: SiH₃Cl(g) → SiH₂Cl* + H*; crystal: Ge; face: (001)-2×1; cover of the other sites: none)", "what_changes": "the site", "here": "at the two atoms of one dimer (bare Ge and bare Ge)"}, {"series": "dissociative adsorption, as the site's atoms change (reaction: SiH₃Cl(g) → SiH₂Cl* + H*; crystal: Ge; face: (001)-2×1; cover of the other sites: none; site: the two atoms of one dimer)", "what_changes": "the site's atoms", "here": "at the two atoms of one dimer (bare Ge and bare Ge)"}], "method": {"slab": "The slab has 7 atomic layers, and was built at the bulk's r²SCAN+rVV10 lattice constants. Its lowest two layers are held, as is the underside's ending of H. The top's reconstruction and cover were chosen, and weren't tested against others. For this record DFT relaxed all but the 64 held atoms of the slab's 144 (Ge₁₁₂H₃₂), in a periodic cell of 16.00 by 16.00 Å at 90° (2.56 nm²) that is 25 Å high.", "dft": "Plane-wave PAW DFT in our DFT code, with a cutoff of 510 eV (around which the plane waves fade out), the single k-point (0.25, 0.25), Gaussian smearing of 0.02 eV and a dipole correction. Each gas is one molecule in a box, at the same cutoff. Structures were converged on r²SCAN+rVV10's own forces, to 0.03 eV/Å unless a doubt says otherwise, by our optimiser, in which a learned potential only chooses the next point. Each energy is then a single point with a search for lower electronic states, magnetic ones included. The values in HSE06-D3(BJ), rev-vdW-DF2 and RPBE are such single points on r²SCAN+rVV10's structures, and not those methods' own minima or saddles. RPBE has no dispersion term, so can put a state that dispersion binds, as it does a large adsorbed molecule, far too high.", "search": "Paths were searched with the potential PET-MAD (PET-MAD-S 1.6, learned from r²SCAN without spin), with D3(BJ) added. From 2 choices of reacting atoms it relaxed 232 poses with the bonds half made, tried to climb from 34 of them to saddles, and drove the bonds from 36 other starts, and found 21 paths, repeats included. Some of those tries were on this slab with its other bare atoms of group IV capped by H, since the potential can let them catch the fragments. A saddle from there was only a first guess on the bare slab. 6 of the lowest paths were then tried in DFT. The record gives one that runs downhill from the gas if there is one, and otherwise the lowest, preferring those without side reactions. Each saddle has a negative curvature in DFT, and was followed down on both sides. A lower path, or another reaction altogether, may exist. Any barrier between the gas and the path's start wasn't searched for in DFT.", "zero_point_terms": "They are harmonic, from the vibrations of 11 atoms at and around the reacting bonds, with all the others held. Each is for r²SCAN+rVV10's own states, and needn't suit a method whose value is between others.", "warnings": "The optimiser's points go through the program's interface for dynamics, which can warn of a trajectory's energy whenever the search jumps to an unrelated structure. A real change of electronic state at a given structure shows against its single point, and is then listed as a doubt."}, "known_errors": ["This sort of step missed our check against measurements. Against 3 measured activation energies of hydrides' and HCl's sticking on Si(001) and Ge(001), with zero-point terms added and the lowest of our mechanisms for each, r²SCAN+rVV10 was off by 0.33 eV on average (98% of their mean size), and too low in each. On the same structures the error was 0.26 eV (77%) in HSE06-D3(BJ), 0.21 eV (62%) in rev-vdW-DF2, 0.19 eV (57%) in RPBE. An apparent activation energy of sticking is only a rough measure of the saddle's energy from the gas.", "In 94 random steps of this kind, a second search with two to four times the tries found a path more than 0.1 eV lower, or one with no barrier, in 6, where barriers averaged 1.0 eV. Six slower ones hadn't ended, and neither search can find a mechanism that wasn't among its routes.", "On our structures, mostly of non-metals, VASP's single points repeated 133 of r²SCAN+rVV10's barriers to 0.008 eV on average (1% of their mean size), and 159 reaction energies to 0.012 eV (1%). A finer k-mesh moved such values by under 0.01 eV on average (under 1%), and by 0.17 eV at most.", "Energies are electronic ones, extrapolated to no smearing, with no zero-point, thermal or entropy terms and no spin–orbit coupling. They hold for this slab and coverage, and the slab's size wasn't varied for this case."], "reacting_bonds": {"site_and_mechanism": "SiH₂Cl goes to a surface Ge atom and H to the other", "bonds_to_form": ["Si145–Ge12", "H147–Ge11"], "bonds_to_break": ["Si145–H147"]}, "outcome": "One saddle was found on the path.", "values": [{"quantity": "barrier", "definition": "The energy of the saddle less that of the path's start.", "eV": {"r²SCAN+rVV10": 0.41, "HSE06-D3(BJ)": 0.47, "rev-vdW-DF2": 0.54, "RPBE": 0.57}, "agreement": "The slab's 3 methods with dispersion span 0.13 eV, or 32% of r²SCAN+rVV10's value.", "zero_point_term_to_add_eV": {"r²SCAN+rVV10": -0.05}}, {"quantity": "saddle's energy from the gas", "definition": "The energy of the saddle less that of the reactants apart. It's negative where the saddle lies below the gas's level.", "eV": {"r²SCAN+rVV10": 0.04, "HSE06-D3(BJ)": 0.01, "rev-vdW-DF2": 0.24, "RPBE": 0.64}, "agreement": "The slab's 3 methods with dispersion agree on the sign, and span 0.23 eV. RPBE, without dispersion, has the same sign as r²SCAN+rVV10.", "zero_point_term_to_add_eV": {"r²SCAN+rVV10": -0.04}}, {"quantity": "reverse barrier", "definition": "The energy of the saddle less that of the path's end.", "eV": {"r²SCAN+rVV10": 1.68, "HSE06-D3(BJ)": 1.74, "rev-vdW-DF2": 1.51, "RPBE": 1.45}, "agreement": "The slab's 3 methods with dispersion span 0.23 eV, or 14% of r²SCAN+rVV10's value.", "zero_point_term_to_add_eV": {"r²SCAN+rVV10": -0.05}}, {"quantity": "largest rise", "definition": "Each method's own largest rise from one state to a later one, between the reactants and the products, among the states that it calculated. In r²SCAN+rVV10 it's from the path's start to the saddle.", "eV": {"r²SCAN+rVV10": 0.41, "HSE06-D3(BJ)": 0.47, "rev-vdW-DF2": 0.54, "RPBE": 0.64}, "agreement": "The slab's 3 methods with dispersion span 0.13 eV, or 32% of r²SCAN+rVV10's value.", "zero_point_term_to_add_eV": {"r²SCAN+rVV10": -0.05}}, {"quantity": "adsorption energy", "definition": "The energy of the path's start less that of the reactants apart. It's negative where the gas binds, before it reacts. Only places near the reacting sites were searched.", "eV": {"r²SCAN+rVV10": -0.37, "HSE06-D3(BJ)": -0.46, "rev-vdW-DF2": -0.29, "RPBE": 0.07}, "agreement": "The slab's 3 methods with dispersion agree on the sign, and span 0.17 eV, or 46% of r²SCAN+rVV10's value. RPBE, without dispersion, has the opposite sign to r²SCAN+rVV10.", "zero_point_term_to_add_eV": {"r²SCAN+rVV10": 0.01}}, {"quantity": "reaction energy", "definition": "The energy of the path's end less that of the reactants apart. It's negative where the step releases energy. The product is the minimum in which this path ends, and may not be the lowest.", "eV": {"r²SCAN+rVV10": -1.64, "HSE06-D3(BJ)": -1.73, "rev-vdW-DF2": -1.27, "RPBE": -0.81}, "agreement": "The slab's 3 methods with dispersion agree on the sign, and span 0.46 eV, or 28% of r²SCAN+rVV10's value. RPBE, without dispersion, has the same sign as r²SCAN+rVV10.", "zero_point_term_to_add_eV": {"r²SCAN+rVV10": 0.02}}], "rate_constants": {"about": "log₁₀ of rates in s⁻¹ over one saddle at one site, by harmonic transition-state theory. Each takes its method's energies, and r²SCAN+rVV10's quantum vibrations of the atoms that the zero-point terms cover, with those under 50 cm⁻¹ raised to that. The spread is that of the methods with dispersion. It isn't the whole error, since tunnelling, other paths, anharmonic motion and the other atoms' entropy are left out. None is given where a barrier is too low for the theory, or from a molecule that the method binds by under 3kT. They haven't been checked against measurements, and aren't rates of growth or etching.", "tables": [{"of": "From the gas over the saddle. It's for a free site and an ideal gas at 1 Torr, and holds while adsorbed molecules mostly desorb again. None is given where they would mostly fill the site.", "rates": [{"celsius": 300, "log10_per_second": {"r²SCAN+rVV10": 1.2, "HSE06-D3(BJ)": 1.5, "rev-vdW-DF2": -0.6, "RPBE": -4.1}, "spread_in_decades": 2.1}, {"celsius": 400, "log10_per_second": {"r²SCAN+rVV10": 1.3, "HSE06-D3(BJ)": 1.6, "rev-vdW-DF2": -0.2, "RPBE": -3.2}, "spread_in_decades": 1.8}, {"celsius": 500, "log10_per_second": {"r²SCAN+rVV10": 1.4, "HSE06-D3(BJ)": 1.7, "rev-vdW-DF2": 0.1, "RPBE": -2.5}, "spread_in_decades": 1.6}]}, {"of": "From the path's start over the saddle. The molecule can desorb instead, so this doesn't rank gases by how readily they react.", "rates": [{"celsius": 300, "log10_per_second": {"r²SCAN+rVV10": 8.8, "HSE06-D3(BJ)": 8.3, "rev-vdW-DF2": 7.7, "RPBE": null}, "spread_in_decades": 1.1}, {"celsius": 400, "log10_per_second": {"r²SCAN+rVV10": 9.3, "HSE06-D3(BJ)": 8.8, "rev-vdW-DF2": 8.3, "RPBE": null}, "spread_in_decades": 1.0}, {"celsius": 500, "log10_per_second": {"r²SCAN+rVV10": 9.7, "HSE06-D3(BJ)": 9.3, "rev-vdW-DF2": 8.8, "RPBE": null}, "spread_in_decades": 0.9}]}, {"of": "Backwards from the path's end over the saddle.", "rates": [{"celsius": 300, "log10_per_second": {"r²SCAN+rVV10": -1.5, "HSE06-D3(BJ)": -2.0, "rev-vdW-DF2": 0.0, "RPBE": 0.6}, "spread_in_decades": 2.0}, {"celsius": 400, "log10_per_second": {"r²SCAN+rVV10": 0.7, "HSE06-D3(BJ)": 0.3, "rev-vdW-DF2": 2.0, "RPBE": 2.4}, "spread_in_decades": 1.7}, {"celsius": 500, "log10_per_second": {"r²SCAN+rVV10": 2.3, "HSE06-D3(BJ)": 1.9, "rev-vdW-DF2": 3.4, "RPBE": 3.8}, "spread_in_decades": 1.5}]}]}, "notes": ["HSE06-D3(BJ)'s values are less sure, since the program warned of the path's start (dispersion reference change)."], "states": {"about": "All of these are r²SCAN+rVV10's, unless a key names another method. An atom's number is its place in the cell, and a bonded neighbour is any atom within about 1.3 times the sum of the covalent radii, which at a saddle can be a mere contact. Energies count from the surface before the step, with any arriving gas far away. An imaginary wavenumber is from DFT's curvature along a direction that the optimiser's model gave, so its size is a lower limit. Stiff vibrations are the harmonic ones above 1300 cm⁻¹, of the atoms around the reacting bonds alone. Bader's charges are left out where their basins were doubtful, and on a slab with covalent bonds between like atoms, where their signs can mislead. Löwdin's are on another scale, and are too positive by the electrons that their orbitals miss, as their mean shows. A slab's gap and edges are those of the whole thin slab at its k-points, surface states and underside included, so they aren't the material's own. Those points omit Γ, so they can overstate even the slab's gap, and serve only to compare states. Where a molecule has no bound empty level, its LUMO is a state of its box. The dipole is the whole cell's, and is positive where its positive end is on top.", "in_order": [{"state": "the surface before the step", "is": "a minimum", "bonded_neighbours_Å": {"Ge11": "Ge27 2.44, Ge23 2.44, Ge12 2.53", "Ge12": "Ge24 2.53, Ge28 2.53, Ge11 2.53"}, "loewdin_charges_e": {"Ge11": 0.2, "Ge12": -0.09, "mean of all atoms": 0.03}, "gap_eV": {"r²SCAN+rVV10": 0.72, "HSE06-D3(BJ)": 1.07}, "band_edges_from_the_vacuum_eV": {"r²SCAN+rVV10": {"highest_filled": -5.14, "lowest_empty": -4.41}, "HSE06-D3(BJ)": {"highest_filled": -5.23, "lowest_empty": -4.15}}, "dipole_e_Å": -0.1}, {"state": "the arriving gas", "is": "a molecule of SiH₃Cl", "lengths_Å": {"Si145–H147": 1.48}, "stiff_vibrations_per_cm": [2246, 2255, 2256], "bonded_neighbours_Å": {"Si145": "H148 1.48, H147 1.48, H149 1.48, Cl146 2.05", "H147": "Si145 1.48"}, "loewdin_charges_e": {"Si145": 0.8, "H147": -0.08, "mean of all atoms": 0.06}, "homo_lumo_gap_eV": {"r²SCAN+rVV10": 7.31, "HSE06-D3(BJ)": 7.88}}, {"state": "the path's start", "is": "a minimum", "energy_eV": -0.37, "lengths_Å": {"Si145–Ge12": 3.6, "H147–Ge11": 1.97, "Si145–H147": 1.53}, "stiff_vibrations_per_cm": [1907, 2266, 2288], "bonded_neighbours_Å": {"Ge11": "Ge27 2.46, Ge23 2.46, Ge12 2.56", "Ge12": "Ge28 2.53, Ge24 2.53, Ge11 2.56", "Si145": "H149 1.47, H148 1.47, H147 1.53, Cl146 2.04", "H147": "Si145 1.53"}, "loewdin_charges_e": {"Ge11": 0.17, "Ge12": -0.13, "Si145": 0.82, "H147": -0.09, "mean of all atoms": 0.03}, "gap_eV": {"r²SCAN+rVV10": 0.75, "HSE06-D3(BJ)": 1.1}, "dipole_e_Å": 0.03}, {"state": "the saddle", "is": "a saddle", "energy_eV": 0.04, "lengths_Å": {"Si145–Ge12": 2.59, "H147–Ge11": 1.68, "Si145–H147": 1.78}, "angles_deg": {"H147–Si145–Ge12": 78, "Si145–H147–Ge11": 124}, "imaginary_wavenumber_per_cm": 146, "stiff_vibrations_per_cm": [1537, 2182, 2230], "bonded_neighbours_Å": {"Ge11": "H147 1.68, Ge23 2.46, Ge27 2.46, Ge12 2.49", "Ge12": "Ge24 2.47, Ge28 2.47, Ge11 2.49, Si145 2.59", "Si145": "H148 1.48, H149 1.48, H147 1.78, Cl146 2.12, Ge12 2.59", "H147": "Ge11 1.68, Si145 1.78"}, "loewdin_charges_e": {"Ge11": 0.13, "Ge12": -0.11, "Si145": 0.73, "H147": -0.06, "mean of all atoms": 0.03}, "gap_eV": {"r²SCAN+rVV10": 0.79, "HSE06-D3(BJ)": 1.14}, "dipole_e_Å": -0.38}, {"state": "the path's end", "is": "a minimum", "energy_eV": -1.64, "lengths_Å": {"Si145–Ge12": 2.37, "H147–Ge11": 1.54, "Si145–H147": 4.02}, "stiff_vibrations_per_cm": [2040, 2197, 2224], "bonded_neighbours_Å": {"Ge11": "H147 1.54, Ge23 2.46, Ge27 2.46, Ge12 2.50", "Ge12": "Si145 2.37, Ge24 2.46, Ge28 2.46, Ge11 2.50", "Si145": "H148 1.48, H149 1.48, Cl146 2.08, Ge12 2.37", "H147": "Ge11 1.54"}, "loewdin_charges_e": {"Ge11": 0.09, "Ge12": -0.03, "Si145": 0.66, "H147": -0.02, "mean of all atoms": 0.03}, "gap_eV": {"r²SCAN+rVV10": 0.75, "HSE06-D3(BJ)": 1.11}, "dipole_e_Å": -0.11}]}, "structures": {"about": "Positions in Å of the reacting groups and the atoms that hold them, with the vacuum along +z. The slab is periodic in its plane, so two bonded atoms may be printed a cell apart. The minima and saddles are r²SCAN+rVV10's.", "the path's start": "Ge11 8.94 8.00 14.96; Ge12 11.38 8.00 15.74; Ge23 8.10 5.86 14.10; Ge24 11.90 6.13 14.12; Ge27 8.10 10.14 14.10; Ge28 11.90 9.87 14.12; Si145 8.68 7.95 18.13; Cl146 7.07 7.90 19.39; H147 8.06 8.01 16.73; H148 9.46 9.18 18.34; H149 9.46 6.71 18.24", "the saddle": "Ge11 8.79 8.00 15.02; Ge12 11.25 8.00 15.45; Ge23 8.09 5.84 14.10; Ge24 11.91 6.05 14.08; Ge27 8.09 10.17 14.10; Ge28 11.91 9.96 14.09; Si145 10.12 7.90 17.78; Cl146 8.51 7.65 19.13; H147 8.71 8.00 16.70; H148 10.64 9.22 18.19; H149 10.90 6.69 18.15", "the path's end": "Ge11 8.68 7.99 15.29; Ge12 11.18 7.98 15.30; Ge23 8.12 5.90 14.12; Ge24 11.88 6.02 14.00; Ge27 8.12 10.09 14.13; Ge28 11.91 9.98 14.06; Si145 12.21 7.66 17.40; Cl146 11.77 5.72 17.99; H147 8.25 7.98 16.77; H148 11.71 8.56 18.47; H149 13.68 7.76 17.30"}, "run_times": ["relaxations with the learned potential PET-MAD and D3(BJ) (144 atoms): 27 s on 8 vCPUs (AMD EPYC).", "r²SCAN+rVV10 relaxation in our DFT code, with the learned potential PET-MAD choosing the steps, 5 runs (144 to 149 atoms): 69 to 407 s each on 16 vCPUs (AMD EPYC, Intel Xeon).", "r²SCAN+rVV10 single point in our DFT code, with a search for lower electronic states, 8 runs (144 to 149 atoms): 153 to 490 s each on 16 vCPUs (AMD EPYC, Intel Xeon).", "search for the step's paths with the learned potential PET-MAD and D3(BJ), 2 runs (149 to 163 atoms): 1,691 to 4,711 s each on 16 vCPUs (AMD EPYC).", "r²SCAN+rVV10 relaxation of a molecule in our DFT code, with the learned potential PET-MAD choosing the steps (5 atoms): 15 s on 8 vCPUs (AMD EPYC).", "r²SCAN+rVV10 single point of a molecule in our DFT code, with a search for lower electronic states (5 atoms): 17 s on 8 vCPUs (AMD EPYC).", "r²SCAN+rVV10 search for saddles and their ends in our DFT code, with the learned potential PET-MAD choosing the steps (149 atoms): 3,508 s on 16 vCPUs (AMD EPYC).", "rev-vdW-DF2 single point of a molecule in our DFT code, with a search for lower electronic states (5 atoms): 19 s on 8 vCPUs (AMD EPYC).", "RPBE single point of a molecule in our DFT code, with a search for lower electronic states (5 atoms): 10 s on 8 vCPUs (AMD EPYC).", "HSE06-D3(BJ) single point of a molecule in our DFT code, with a search for lower electronic states (5 atoms): 18 s on 8 vCPUs (AMD EPYC).", "rev-vdW-DF2 single point in our DFT code, with a search for lower electronic states (144 atoms): 121 s on 16 vCPUs (AMD EPYC).", "RPBE single point in our DFT code, with a search for lower electronic states (144 atoms): 123 s on 16 vCPUs (AMD EPYC).", "HSE06-D3(BJ) single point in our DFT code, with a search for lower electronic states (144 atoms): 33 s on one H200.", "rev-vdW-DF2 single points on 3 structures in our DFT code, with a search for lower electronic states (149 atoms): 550 s on 16 vCPUs (AMD EPYC).", "RPBE single points on 3 structures in our DFT code, with a search for lower electronic states (149 atoms): 1,226 s on 16 vCPUs (Intel Xeon).", "HSE06-D3(BJ) single points on 3 structures in our DFT code, with a search for lower electronic states (149 atoms): 127 s on one H100.", "r²SCAN+rVV10 force constants by finite differences in our DFT code, 4 runs (144 to 149 atoms): 751 to 4,329 s each on 16 vCPUs (AMD EPYC, Intel Xeon).", "r²SCAN+rVV10 force constants by finite differences in our DFT code (5 atoms): 81 s on 8 vCPUs (AMD EPYC)."]}